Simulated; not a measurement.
{"formula": "YTaO4", "space_group": "I4_1/a", "property": "point defect", "of": {"defect": "Y vacancy"}, "method": {"name": "HSE06 supercell at one k-point, with the atoms held where r²SCAN left them after a search in PBEsol, and corrected for its size", "program": "VASP 6.6.1, with our DFT code for the band gap and the permittivities, and pydefect 0.10.1 for the correction", "known_error": "This sort of defect wasn't checked systematically, but donors' levels deeper than 0.1 eV were 0.3 eV from measured ones on average, and anion vacancies' 0.5 eV; it binds localised holes less deeply than our study in r²SCAN, by up to 2 eV in the widest gaps."}, "notes": ["Charges from +3 to −3 were calculated, in a supercell of 60 atoms whose images lie 9.9 Å apart. There, at one mean-value k-point, away from Γ, VASP relaxed 38 defect structures with PBEsol, and then, with r²SCAN, the best at each charge that the defect held. A relaxation stops, often at its first step in the second functional, once it is predicted to gain under 4 meV more in the first or 8 meV in the second, and that gain is counted. One that runs out of steps may have up to 50 meV left. The size correction (after Kumagai and Oba) uses a static permittivity of 15 to 21 by axis.", "Each charge's spin was chosen at a k-point that splits degenerate levels, and in PBEsol unless another came close there, so a higher one may be the true one. Only the nearest neighbours are listed, so longer bonds may be left out.", "The remaining notes are on the crystal's structure and ground state.", "In a wide-gap oxide of Ti, V, Nb, Ta, Mo or W, the gap in r²SCAN is typically 0 to 15% below the measured edge of absorption, by our tests."], "caution": "Some of these results are doubtful; see the notes after them.", "values": {"host_band_gap_eV": 6.06, "stable_charges": null, "transition_levels": [{"charges": "+3/+1", "above_valence_band_eV": null, "below_conduction_band_eV": null}, {"charges": "+1/0", "above_valence_band_eV": null, "below_conduction_band_eV": null}, {"charges": "0/-1", "above_valence_band_eV": 1.19, "below_conduction_band_eV": 4.87}, {"charges": "-1/-3", "above_valence_band_eV": 1.26, "below_conduction_band_eV": 4.79}]}, "structure": {"origin_choice": 2, "cell": {"a": 5.198, "c": 10.96}, "sites": [["Y", "4a", 0, 0.25, 0.125], ["Ta", "4b", 0, 0.25, 0.625], ["O", "16f", 0.1793, 0.0015, 0.7156]], "relaxed_in": "r²SCAN", "starting_structure": "a guess, made by putting other elements into another crystal's structure, and relaxing or resizing it with learned potentials"}, "ground_state": {"method": "r²SCAN", "program": "our DFT code", "energy_above_hull_meV_per_atom": 15, "magnetic_order": "none"}, "notes_on_the_results": {"notes": ["VASP then ran HSE06 on seven of the defect's structures and on the perfect cell, with the atoms held. Those are the states that were stable in r²SCAN or might become so, and the hybrid hasn't tested any other charge. The valence-band top is the perfect cell's highest level, moved by r²SCAN's step from its k-point to the true top, and the gap of 6.1 eV is HSE06's by our DFT code. These values leave out spin–orbit coupling, which narrows the ground state's gap by 0.02 eV.", "A hybrid can put a charge's structures and spins in another order than r²SCAN does, and tends to favour bonds between anions. So any other one that r²SCAN had relaxed was to be repeated too, if by r²SCAN's differences of energy it would come within 0.2 eV of being stable in HSE06, or within 0.8 eV where it has more such bonds than r²SCAN's choice. That added one run, at a charge of +1, but that changes none of the stable states.", "The level (0/−1) lies 1.19 eV above the valence-band top and 4.87 eV below the conduction-band bottom. (−1/−3) lies 1.26 eV above the valence-band top and 4.79 eV below the conduction-band bottom. It takes more than one electron at once (negative U), and there the charge −2 lies 0.45 eV higher.", "At a charge of −3, its 8 nearest O (at first 2.34 to 2.37 Å away) move about 0.2 Å outwards. At a charge of −1, one O atom nearby moves 1.2 Å, and then has 1 O at 1.49 Å. At a charge of 0, with one unpaired electron and 86% of the atoms' spin on two O, one O atom nearby moves 1.3 Å, and then has 1 O at 1.36 Å. At a charge of +1, with two unpaired electrons and 93% of the atoms' spin on two O, one O atom nearby moves 2.0 Å, into the empty site, and then has 1 O at 1.24 Å. At a charge of +3, one O atom nearby moves 1.9 Å, into the empty site, and then has 2 O at 1.40 to 1.46 Å, while one other O atom moves 1.5 Å towards the site, and 4 atoms have between them formed 3 O–O bonds of 1.40 to 1.47 Å.", "At a charge of 0, HSE06 leaves a force of 2.0 eV/Å, net of any in the perfect cell, on an atom, so that state might gain up to some tenths of an eV by relaxing. With self-interaction taken out, the study in r²SCAN traps a hole 1.26 eV from the valence-band top, at a charge of −2. Methods can differ by half an eV or more on such a carrier, even on one structure.", "At a charge of +3 at least one starting structure didn't settle, or rearranged the whole cell, and is left out. At a charge of −1 or above, the vacancy's holes can bond the anions around it in many ways. So further starting structures brought those anions together, or moved one towards the empty site. The most promising new structures, if any, were also relaxed in r²SCAN, and count where it finds them clearly lower. A still lower one isn't ruled out.", "The study in r²SCAN has these doubts, which the hybrid hasn't tested. With the Fermi level at the valence-band top, Ta on Y's site and a distant vacancy of Ta together may cost less, so there this vacancy may turn into such a pair.", "The charge 0 is stable by only 0.09 eV, which is within this method's error, so it may not be stable at all. In such a compound of Ta, HSE06's gap may be too wide as well as too narrow, and the levels' depths err with it.", "Separate calculations, on this crystal or similar ones, suggest that, at a charge of +3, +2 or +1, the vacancy may have a lower structure than this search found. So the values that this is estimated to change most aren't given, and others may be off by some tenths of an eV. The other values and notes are for the structures that were found, which may persist behind a barrier that wasn't calculated.", "The remaining notes are on the crystal's structure and ground state.", "The crystal lies 15 meV per atom above another structure of this formula, a measured one (COD 1535553) in space group P2/c."]}, "run_times": {"this_property": ["Our DFT code, r²SCAN single point (12 atoms, 75 k-points): 7 s on 4 vCPUs (Intel Xeon).", "Our DFT code, HSE06 single point with band energies (12 atoms, 32 k-points, bands at 4 k-points): 28 s on 16 vCPUs (Intel Xeon).", "Our DFT code, r²SCAN single point with band energies (12 atoms, 128 k-points, bands at 4 k-points): 9 s on 4 vCPUs (Intel Xeon).", "Our DFT code, r²SCAN DFPT Γ-point phonons, permittivity and Born charges with their ground state (12 atoms, 75 k-points, further k-points of its own for the field's response): 15 s on 16 vCPUs (AMD EPYC).", "pydefect, finite-size charge corrections, 54 runs: 1 to 5 s each on 4 vCPUs, summing to 2.3 min.", "Its runs, timed or not, include those on the perfect crystal, and the semilocal search for the defect's structures."]}}